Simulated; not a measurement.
{"formula": "Al4VO7", "space_group": "Cmcm", "property": "relaxed structure and formation energy", "method": {"name": "r²SCAN+U (U = 1 eV on V)", "program": "dft", "known_error": "On oxides and halides with a U in our tests, it missed measured formation enthalpies by 0.03 eV per atom and volumes by 1% on average. Its competing phases and elements may have used any of our builds. Put on one zero, their energies agreed within 0.13 meV per atom in nine of ten, but about one magnetic run in fifty ended in another state."}, "notes": ["A learned potential took the relaxation's first steps, and DFT finished it. No distortion of lower symmetry was looked for, except any that an order of spins or orbitals brings, so the crystal may be unstable against one.", "The hull is built from a list of measured and predicted phases of these elements, in the same method. Most of those were relaxed by a learned potential and then loosely by DFT, which in a few left the potential's cell as it was.", "The energies of the metals with a U, and of O₂, F₂ and Cl₂, each have a shift that is fitted to measured formation enthalpies.", "A label such as Al1 counts that element's sites, in the structure's order.", "The formation energy is relative to fcc Al, V's fitted energy and O₂'s fitted energy.", "Our list of phases has no other structure of this formula, so none was compared.", "In our tests on oxides, the gap in r²SCAN with a U missed measured ones by 0.5 eV on average, and was about as often too wide as too narrow.", "r²SCAN+U can choose the wrong magnetic order, or give one to a crystal that really has none."], "caution": "Some of these results are doubtful; see the notes after them.", "values": {"formation_energy_eV_per_atom": -3.092, "energy_above_hull_meV_per_atom": 103, "band_gap_eV": 1.56, "gap_is_direct": false, "least_direct_gap_eV": 1.71, "density_g_per_cm3": 3.27, "volume_Å3_per_atom": 11.45, "magnetic_order": "antiferromagnetic", "kind_of_order_is_decided_in_this_method": true, "net_moment_μB_per_formula_unit": 0.0, "dimensions_of_bonding": 3, "is_polar": false, "nearest_neighbours_Å": {"Al–O": 1.74, "V–O": 2.09}, "neighbours": {"Al1": "4 O (2 at 1.74 and 2 at 1.79 Å) [AlO₄ tetrahedron, angles 107 to 114°]", "Al2": "4 O (1 at 1.74, 2 at 1.75 and 1 at 1.80 Å) [AlO₄ tetrahedron]", "V": "5 O (1 at 2.09 and 4 at 2.18 Å) [VO₅ square pyramid]", "O1": "2 Al at 1.74 Å (112° apart) and 1 V at 2.09 Å", "O2": "3 Al (2 at 1.79 and 1 at 1.80 Å)", "O3": "2 Al at 1.74 and 1.75 Å (122° apart) and 1 V at 2.18 Å"}, "shortest_distances_of_other_pairs_Å": {"Al–Al": 2.88, "Al–V": 3.34}, "lowest_mixture_of_other_formulas": [{"formula": "Al2O3", "space_group": "R-3c", "share_of_atoms": 0.75, "formation_energy_eV_per_atom": -3.397, "structure_is_from": "the Materials Project"}, {"formula": "AlV2O4", "space_group": "I4_1/amd", "share_of_atoms": 0.233, "formation_energy_eV_per_atom": -2.772, "structure_is_from": "the Materials Project"}, {"formula": "V", "share_of_atoms": 0.017}], "energy_above_that_mixture_meV_per_atom": 103}, "structure": {"cell": {"a": 12.802, "b": 7.168, "c": 5.991}, "sites": [["Al", "8e", 0.1948, 0, 0], ["Al", "8g", 0.1126, 0.3424, 0.25], ["V", "4c", 0, 0.771, 0.25], ["O", "4c", 0, 0.4787, 0.25], ["O", "8g", 0.2294, 0.4812, 0.25], ["O", "16h", 0.1168, 0.199, 0.0134]], "relaxed_in": "r²SCAN+U (U = 1 eV on V)", "before_relaxation": {"source": "a calculated one from the Alexandria database", "space_group": "Cmcm", "cell": {"a": 12.908, "b": 7.304, "c": 6.053}, "sites": [["Al", "8e", 0.1954, 0, 0], ["Al", "8g", 0.1129, 0.3391, 0.25], ["V", "4c", 0, 0.7669, 0.25], ["O", "4c", 0, 0.4736, 0.25], ["O", "8g", 0.2288, 0.4798, 0.25], ["O", "16h", 0.1175, 0.1973, 0.0137]]}}, "notes_on_the_results": {"notes": ["Through its 4 O, Al1 shares corners with 6 Al (Al–O–Al 114 to 122°) and 2 V. Through its 4 O, Al2 shares corners with 5 Al (Al–O–Al 112 to 122°) and 3 V. Through its 5 O, V shares corners with 10 Al.", "The lowest calculated mixture of competing phases rests on the fitted energy of V, with which that metal's compounds are usually off by 0.1 eV for each of its atoms, and seldom by over 0.3. Alloys and other metal-rich compounds of V are left out in r²SCAN+U, and one of them might lower the mixture.", "Occupations of the d shells' natural orbitals, out of 1 for each spin, with U = 1 eV on V: V, majority 1.00, 0.99 × 2, 0.13, 0.10 and minority 0.11, 0.08, 0.03 × 2, 0.02.", "The band gap is indirect, from the zone-boundary point k = (0, 0, 0.5) to Γ. The least direct gap lies at Γ. Here k is in the reciprocal axes of the conventional cell."]}, "run_times": {"relaxation_and_ground_state": ["The learned potential PET-OMat, first guess at the structure, which DFT may not use (24 atoms): 12 s on 4 vCPUs (AMD EPYC).", "r²SCAN+U single point, 7 runs (24 atoms): from 8 s (36 k-points, light settings) to 22 s (36 k-points, spin-polarised, light settings) on 4 vCPUs (AMD EPYC), summing to 1.7 min.", "r²SCAN+U single point, 9 runs (spin-polarised): from 8 s (48 atoms, 18 k-points, light settings) to 15 s (24 atoms, 160 k-points) on 16 vCPUs (AMD EPYC), summing to 91 s.", "r²SCAN+U relaxation (24 atoms, 36 k-points, spin-polarised, 6 steps): 12 s on 16 vCPUs (AMD EPYC).", "r²SCAN+U single point with band energies, 2 runs (24 atoms, 160 k-points, spin-polarised): 20 s (bands at 8 k-points) and 27 s (bands at 58 k-points) on 16 vCPUs (AMD EPYC).", "Together these used 47 vCPU-minutes."]}}